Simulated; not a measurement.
{"formula": "NaCaMnO4", "space_group": "Cmcm", "property": "Bader charges", "method": {"name": "r²SCAN+U (U = 1.7 eV on Mn), with Bader's analysis of the density", "program": "our DFT code", "known_error": "In our tests on over 100 crystals, our DFT code's and VASP's mean charges of an element differed by 0.01 e in the median, and by about 0.3 e at most, in perchlorates, where our DFT code's match a calculation with all the electrons."}, "notes": ["Sites are numbered by element in the order of the structure's list, and are given only where an element's atoms differ by 0.05 e or more.", "A Bader charge is not an oxidation state: in a salt it's usually smaller, and in an alloy it also counts how the atoms share the space.", "Our own script averages the atoms' charges, and gives any maximum of the density on a bond between two like atoms of a non-metal or metalloid to those atoms.", "The remaining notes are on the crystal's structure and ground state.", "In our tests on oxides, the gap in r²SCAN with a U missed measured ones by 0.5 eV on average, and was about as often too wide as too narrow.", "r²SCAN+U can choose the wrong magnetic order, or give one to a crystal that really has none."], "structure": {"cell": {"a": 5.791, "b": 9.189, "c": 7.15}, "sites": [["Na", "4c", 0, 0.3206, 0.25], ["Ca", "4a", 0, 0, 0], ["Mn", "4c", 0, 0.6478, 0.25], ["O", "8f", 0, 0.2477, 0.5599], ["O", "8g", 0.2393, 0.5374, 0.25]], "relaxed_in": "r²SCAN+U (U = 1.7 eV on Mn)", "starting_structure": "a calculated one from the Open Quantum Materials Database"}, "values": {"mean_charges_e": {"Na": 0.89, "Ca": 1.63, "Mn": 1.97, "O": -1.12}, "charges_of_unlike_sites_e": {"O1": -1.07, "O2": -1.18}, "mean_basin_volumes_Å3": {"Na": 8.8, "Ca": 11.9, "Mn": 7.8, "O": 16.6}}, "ground_state": {"method": "r²SCAN+U", "program": "our DFT code", "energy_above_hull_meV_per_atom": 36, "magnetic_order": "antiferromagnetic"}, "run_times": {"this_property": ["Our DFT code, r²SCAN+U single point with Bader charges (14 atoms, 192 k-points, spin-polarised): 18 s on 16 vCPUs (AMD EPYC)."]}}